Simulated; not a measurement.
{"formula": "MoSe2", "space_group": "P6_3/mmc", "property": "the elastic constants, and the bulk, shear and Young's moduli", "method": {"name": "small strains, starting from the crystal as relaxed in r²SCAN", "program": "our DFT code", "run_in": "r²SCAN", "as_run": ["Our DFT code strained the relaxed crystal, in r²SCAN."], "by_quantity": ["bulk modulus: r²SCAN, Hill's mean"], "in_general": "The cell is strained slightly along each independent direction, its atoms are relaxed, and the elastic constants are read from the stresses, in the ground state's own method and magnetic order. The moduli are Hill's means for a dense polycrystal at 0 K. They say how a perfect crystal gives at first, and nothing of when it yields or breaks. Our DFT code, VASP or ABINIT gives the forces and stresses, and our own scripts fit the constants to them. Outside our DFT code they also relax the atoms, and they correct VASP's stress for its cutoff."}, "notes": ["Our DFT code strained the relaxed crystal, in r²SCAN."], "caution": "Some of these results are doubtful; see the notes after them.", "values": {"bulk_modulus_in_GPa": 35, "shear_modulus_in_GPa": 25, "Young's_modulus_in_GPa": 61}, "structure": {"cell": {"a": 3.32, "c": 13.643}, "sites": [["Mo", "2c", "1/3", "2/3", 0.25], ["Se", "4f", "1/3", "2/3", 0.6288]], "relaxed_in": "r²SCAN", "starting_structure": "a calculated one from the Materials Project"}, "notes_on_the_results": {"notes": ["Elastic constants in GPa (atoms relaxed under strains of about 1%, x along a and y in the plane of a and b): C₁₁ = 172, C₁₂ = 42.8, C₁₃ = 5.2, C₃₃ = 20.5, C₄₄ = 7.6.", "A polycrystal, by Hill's mean: bulk modulus 35.4 GPa, shear modulus 25.3 GPa, Young's modulus 61.2 GPa, Poisson's ratio 0.21. The crystal is so anisotropic that the mean is only a rough guide, since Reuss's and Voigt's bounds put the bulk modulus between 18.5 and 52.4 GPa and the shear modulus between 13.7 and 36.8 GPa."]}, "run_times": {"this_calculation": ["Our DFT code, r²SCAN relaxation in a fixed cell for the elastic constants, 3 runs (6 atoms, 243 k-points): from 10 s (4 steps) to 14 s (1 step) on 4 vCPUs (AMD EPYC), summing to 35 s.", "Our DFT code, r²SCAN relaxation in a fixed cell for the elastic constants, 2 runs (6 atoms, 243 k-points): 15 s (4 steps) and 17 s (5 steps) on 16 vCPUs (Intel Xeon).", "Together these used 11 vCPU-minutes."]}}